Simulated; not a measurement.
{"what": "The least recoil energy that knocks N off a surface, as in sputtering and in the ion step of plasma atomic layer etching", "surface": "a free monolayer of h-BN", "kick": "It's given to the N atom, along the outward normal.", "series": "Other records change the material, its ending, the modifier, its coverage, the kicked atoms or the angle.", "method": "Born–Oppenheimer molecular dynamics in plane-wave PAW DFT, with r²SCAN in VASP, a cutoff of 400 eV and no dipole correction. It has Γ alone, Gaussian smearing of 0.08 eV, whose free energy it follows, and the PAW files B and N.", "search": "The kicked atoms are given one common velocity, and the rest start still, at 0 K. Velocity Verlet moves them on VASP's forces, with no thermostat and a time step that keeps each move under about 0.1 Å. As bonds stretch, the electrons are solved again from spin-polarised starts, and a lower state is taken. A trial near the threshold then goes back to about where that state became the lower. The energy that it still gains is added to the outward motion of the kicked atoms and their ligands. A trial ends once the leading atom has turned back, or has come clear, with whatever it carries, by 2.5 Å more than the covalent radii's sum and at least 4 Å, or by 0.8 Å less once it's over the whole slab and pulled by under 0.2 eV/Å. One that does neither in 1.6 ps or 700 steps, or that nears the slab's next image, counts as not leaving. One that is clear counts as leaving if it has energy to spare. That is its kinetic energy along the normal, less the binding that remains and the numerical drift of the total energy, of which a hot molecule, or one with atoms that weren't kicked, is charged only its rise's share. The binding comes from the slab and the fragment calculated apart, each neutral and as it stands. Kicks are tried until one that takes it off and one that doesn't lie within 6%. That assumes that a stronger kick never does less, which can fail where the atom runs into others or can take them with it. Where that seemed likely, a weaker kick was tried too.", "limits": "This is one site and one direction, and counts only the first flight. What leaves is taken to be neutral, and the electrons stay in their lowest state that was found. Their total spin is free to change, which a real flight may be too quick for, and would then cost more. There are no vibrations, which would spread the threshold, and no spin–orbit coupling, which would lower it for a heavy open-shell atom. It isn't the ion energy at which sputtering begins, since an ion passes on only part of its energy, and that has to be turned outwards.", "check_against_measurements": "Three thresholds in r²SCAN were checked against electron-beam damage. A threshold's largest part is the energy to free an atom, which was checked by 24 elements' cohesive energies, without zero-point or spin–orbit terms. In r²SCAN those are a mean of 0.36 eV (6%) off, and the differences between elements 0.51 eV (25%), of which 94% have the right sign. Those differences miss the mark of 20% that was set beforehand. The three thresholds meet theirs, which counts as a pass for a compound's bare sheet, though only one of them is such a sheet.", "slab": "B₇₅N₇₅, over 406 Å². The sheet has the bulk crystal's lattice, and hangs free. Its lattice is r²SCAN+rVV10's, from our DFT code. Its free atoms were relaxed in r²SCAN in VASP, to a largest force of 0.03 eV/Å.", "threshold_in_r²SCAN": {"eV": 20.2, "between_eV": [19.8, 20.66], "found": "as the middle of those two kicks, to within 2.1%", "the_N_leaves_just_above_it_as": "N", "ratio_to_the_frozen_removal_energy": 1.53}, "the_kicked_atoms": {"about": "In r²SCAN, before the kick. Bonds are judged by distance, up to 1.25 times the covalent radii's sum, but none is counted between a compound's cations, and only one for an H on a non-metal. Bader's charges scatter by about 0.1 e between like atoms.", "kicked_mass_Da": 14.0, "depth_of_the_N_under_the_highest_atom_Å": 0.0, "bonds_to_the_rest_Å": {"N–B": [1.44, 1.44, 1.44]}, "Bader_charges_e": {"the_kicked_N": -2.22, "mean_of_the_atoms_that_hold_it": {"B": 2.22}}, "the_slab's_gap_on_these_k_points_eV": 5.43}, "frozen_removal_energy": {"about": "The energy to take the kicked atoms far away with every atom frozen, theirs and the slab's, as single points on the r²SCAN structure. The slab and the free atoms are each neutral, and each the lowest that a few starting spins led to. The other methods start from r²SCAN's electronic states, and only rVV10 has long-range dispersion. Nothing relaxes, so it's more than a desorption energy.", "eV": {"r²SCAN": 13.19, "r²SCAN+rVV10": 13.24, "PBEsol": 13.56, "RPBE": 12.57, "HSE06": 13.44}, "the_methods": "agree that it costs energy", "spread_eV": 0.99, "spread_%_of_r²SCAN's": 7.5, "moments_in_r²SCAN_μB": {"free N": 3, "the slab that is left": 1.0}}, "trials_in_r²SCAN": [{"kick_eV": 18.77, "outcome": "the N turned back", "after_fs": 36, "steps_calculated": 33, "highest_rise_Å": 2.51, "drift_of_the_total_energy_%_of_the_kick": 0.3}, {"kick_eV": 19.8, "outcome": "the N turned back", "after_fs": 39, "steps_calculated": 35, "highest_rise_Å": 2.68, "drift_of_the_total_energy_%_of_the_kick": 0.3}, {"kick_eV": 20.66, "outcome": "N leaves", "after_fs": 54, "steps_calculated": 55, "highest_rise_Å": 4.16, "kinetic_energy_along_the_normal_eV": 1.38, "binding_that_remains_eV": 0.1, "spare_eV": 1.25, "gained_by_changes_of_spin_state_eV": 0.04, "drift_of_the_total_energy_%_of_the_kick": 0.2}, {"kick_eV": 21.55, "outcome": "N leaves", "after_fs": 46, "steps_calculated": 51, "highest_rise_Å": 4.36, "kinetic_energy_along_the_normal_eV": 3.26, "binding_that_remains_eV": 0.1, "spare_eV": 3.14, "gained_by_changes_of_spin_state_eV": 0.08, "drift_of_the_total_energy_%_of_the_kick": 0.1}, {"kick_eV": 23.46, "outcome": "N leaves", "after_fs": 36, "steps_calculated": 51, "highest_rise_Å": 4.29, "kinetic_energy_along_the_normal_eV": 6.26, "binding_that_remains_eV": 0.11, "spare_eV": 6.11, "gained_by_changes_of_spin_state_eV": 0.12, "drift_of_the_total_energy_%_of_the_kick": 0.1}], "the_slowest_flight_that_left": {"about": "In r²SCAN, after the kick of 20.66 eV. The rise, the kinetic energy and the pull are along the normal, for the centre of mass of the kicked atoms with any ligands that hung on them, less any that have broken away. Their moment is that within the PAW spheres, which hold only part of it.", "columns": ["fs", "rise_Å", "kinetic_energy_eV", "the_cell's_potential_energy_eV", "pull_back_eV_per_Å", "moment_μB"], "rows": [[3.23, 0.54, 19.25, 1.37, 5.54, 0.0], [6.7, 1.07, 14.93, 5.18, 9.83, 0.0], [10.05, 1.52, 10.54, 8.46, 9.64, 0.0], [15.08, 2.04, 6.01, 11.55, 6.75, 0.0], [21.88, 2.57, 3.05, 15.03, 4.78, 0.02], [29.51, 3.01, 2.09, 16.63, 1.2, 1.59], [40.11, 3.54, 1.62, 15.03, 0.66, 1.72], [51.81, 4.07, 1.4, 15.09, 0.25, 1.86]], "hardest_pull_eV_per_Å": 10.06, "at_a_rise_of_Å": 1.25, "as_N_comes_clear": {"angle_from_the_normal_deg": 10, "kinetic_energy_of_its_sideways_motion_eV": 0.04, "kinetic_energy_of_the_slab_eV": 3.75, "largest_move_of_an_atom_of_the_slab_Å": 0.74}}, "least_energy_of_a_particle_that_could_give_the_kick": {"about": "By the kinematics of one elastic head-on collision, from the r²SCAN threshold. They hold only for one direct hit from behind the atom, as by an electron that has crossed a thin foil, and aren't thresholds for a plasma's ions.", "an_ion_eV": {"He": 29.3, "Ne": 20.9, "Ar": 26.3, "Kr": 41.2, "Xe": 58.1}, "an_electron_keV": 116.0}, "tests_of_the_method": {"The frozen removal energy in r²SCAN on a shifted 2×2 mesh": {"eV": 13.19, "difference_eV": 0.0, "difference_%": 0.0}}, "structure": {"about": "In Å, with atoms counted from 0.", "cell": [[18.754, 10.828, 0.0], [-18.754, 10.828, 0.0], [0.0, 0.0, 14.0]], "symbols": ["B", "B", "B", "B", "B", "B", "B", "B", "B", "B", "B", "B", "B", "B", "B", "B", "B", "B", "B", "B", "B", "B", "B", "B", "B", "N", "N", "N", "N", "N", "N", "N", "N", "N", "N", "N", "N", "N", "N", "N", "N", "N", "N", "N", "N", "N", "N", "N", "N", "N", "B", "B", "B", "B", "B", "B", "B", "B", "B", "B", "B", "B", "B", "B", "B", "B", "B", "B", "B", "B", "B", "B", "B", "B", "B", "N", "N", "N", "N", "N", "N", "N", "N", "N", "N", "N", "N", "N", "N", "N", "N", "N", "N", "N", "N", "N", "N", "N", "N", "N", "B", "B", "B", "B", "B", "B", "B", "B", "B", "B", "B", "B", "B", "B", "B", "B", "B", "B", "B", "B", "B", "B", "B", "B", "B", "N", "N", "N", "N", "N", "N", "N", "N", "N", "N", "N", "N", "N", "N", "N", "N", "N", "N", "N", "N", "N", "N", "N", "N", "N"], "positions": [[0.0, 1.444, 2.028], [-1.25, 3.609, 2.017], [-2.5, 5.774, 2.005], [-3.75, 7.94, 2.004], [-5.001, 10.106, 2.016], [-16.253, 12.271, 2.015], [1.25, 3.609, 2.016], [0.0, 5.774, 2.006], [-1.25, 7.94, 2.002], [-2.5, 10.106, 2.006], [-13.753, 12.271, 2.002], [3.751, 3.609, 2.005], [2.501, 5.774, 2.002], [1.25, 7.94, 2.0], [0.0, 10.105, 2.001], [-11.252, 12.271, 2.002], [-12.502, 14.437, 2.0], [5.001, 5.774, 2.0], [3.751, 7.94, 2.002], [2.501, 10.105, 2.004], [-8.752, 12.271, 2.015], [-10.002, 14.437, 2.006], [7.502, 5.774, 2.001], [6.252, 7.94, 2.006], [5.001, 10.106, 2.015], [-17.504, 11.549, 2.024], [0.0, 2.887, 2.026], [-1.25, 5.053, 2.01], [-2.5, 7.218, 2.003], [-3.75, 9.384, 2.009], [-15.003, 11.549, 2.008], [2.501, 2.887, 2.013], [1.251, 5.053, 2.008], [0.0, 7.218, 2.002], [-1.25, 9.384, 2.003], [-12.502, 11.549, 2.001], [-13.752, 13.715, 2.002], [3.751, 5.053, 2.002], [2.501, 7.218, 2.0], [1.25, 9.384, 2.002], [-10.002, 11.549, 2.007], [-11.252, 13.715, 2.002], [6.252, 5.053, 2.0], [5.001, 7.218, 2.002], [3.751, 9.384, 2.007], [-7.502, 11.549, 2.024], [-8.752, 13.715, 2.015], [-10.002, 15.88, 2.004], [7.502, 7.218, 2.004], [6.252, 9.384, 2.014], [-6.251, 12.271, 2.028], [-7.502, 14.436, 2.017], [-8.752, 16.602, 2.005], [8.752, 7.94, 2.004], [7.502, 10.106, 2.016], [-3.751, 12.271, 2.015], [-5.001, 14.437, 2.016], [-6.251, 16.602, 2.006], [11.253, 7.94, 2.002], [10.002, 10.106, 2.006], [-1.25, 12.271, 2.002], [-2.5, 14.437, 2.005], [-3.75, 16.602, 2.002], [-5.001, 18.768, 2.0], [12.503, 10.105, 2.001], [1.25, 12.271, 2.002], [0.0, 14.437, 2.0], [-1.25, 16.602, 2.0], [-2.5, 18.768, 2.002], [15.003, 10.105, 2.004], [3.751, 12.271, 2.015], [2.501, 14.437, 2.006], [1.25, 16.602, 2.001], [0.0, 18.768, 2.006], [-1.25, 20.933, 2.015], [-5.001, 11.549, 2.024], [-6.251, 13.715, 2.026], [-7.501, 15.88, 2.01], [10.002, 7.218, 2.003], [8.752, 9.384, 2.009], [-2.5, 11.549, 2.008], [-3.75, 13.715, 2.013], [-5.001, 15.88, 2.008], [-6.251, 18.046, 2.002], [11.253, 9.384, 2.003], [0.0, 11.549, 2.001], [-1.25, 13.715, 2.002], [-2.5, 15.88, 2.002], [-3.75, 18.046, 2.0], [13.753, 9.384, 2.002], [2.501, 11.549, 2.007], [1.251, 13.715, 2.002], [0.0, 15.88, 2.0], [-1.25, 18.046, 2.002], [-2.5, 20.211, 2.007], [5.001, 11.549, 2.024], [3.751, 13.715, 2.015], [2.501, 15.88, 2.004], [1.25, 18.046, 2.004], [0.0, 20.211, 2.014], [6.251, 12.271, 2.028], [5.001, 14.436, 2.017], [3.751, 16.602, 2.005], [2.501, 18.768, 2.004], [-17.504, 10.106, 2.016], [8.752, 12.271, 2.015], [7.502, 14.437, 2.016], [6.252, 16.602, 2.006], [-13.752, 7.94, 2.002], [-15.003, 10.106, 2.006], [11.253, 12.271, 2.002], [10.002, 14.437, 2.005], [-10.002, 5.774, 2.002], [-11.252, 7.94, 2.0], [-12.502, 10.105, 2.001], [13.753, 12.271, 2.002], [-6.251, 3.609, 2.0], [-7.501, 5.774, 2.0], [-8.752, 7.94, 2.002], [-10.002, 10.105, 2.004], [16.254, 12.271, 2.015], [-3.75, 3.609, 2.006], [-5.001, 5.774, 2.001], [-6.251, 7.94, 2.006], [-7.501, 10.106, 2.015], [7.502, 11.549, 2.024], [6.252, 13.715, 2.026], [5.001, 15.88, 2.01], [3.751, 18.046, 2.003], [-16.253, 9.384, 2.009], [10.002, 11.549, 2.008], [8.752, 13.715, 2.013], [7.502, 15.88, 2.008], [6.252, 18.046, 2.002], [-13.753, 9.384, 2.003], [12.503, 11.549, 2.001], [11.253, 13.715, 2.002], [-8.752, 5.053, 2.002], [-10.002, 7.218, 2.0], [-11.252, 9.384, 2.002], [15.003, 11.549, 2.007], [-5.001, 2.887, 2.002], [-6.251, 5.053, 2.0], [-7.501, 7.218, 2.002], [-8.752, 9.384, 2.007], [17.504, 11.549, 2.024], [-2.5, 2.887, 2.015], [-3.75, 5.053, 2.004], [-5.001, 7.218, 2.004], [-6.251, 9.384, 2.014]], "held_atoms": [], "kicked_atoms": [26], "direction_of_the_kick": [0, 0, 1], "moves_of_over_0.2_Å_by_the_end_of_the_trial_at_20.66_eV": {"B 0": [-0.06, 0.07, 0.44], "B 1": [0.11, -0.12, 0.29], "B 5": [-0.02, 0.02, 0.42], "B 6": [0.03, 0.04, 0.74], "B 7": [-0.01, 0.02, 0.38], "N 25": [-0.01, 0.0, 0.62], "N 26": [0.17, -0.04, 4.16], "N 27": [0.01, 0.0, 0.56], "N 31": [0.04, 0.01, 0.59], "N 32": [0.02, 0.07, 0.53], "B 120": [-0.04, -0.01, 0.37], "N 145": [-0.06, -0.05, 0.54], "N 146": [-0.03, -0.02, 0.55]}}, "run_times": ["r²SCAN relaxation in VASP (150 atoms): 323 s on 32 vCPUs (AMD EPYC).", "single point in VASP (r²SCAN), 7 runs (149 to 150 atoms): 272 to 1,229 s each on 32 vCPUs (AMD EPYC, Intel Xeon).", "single points of a free atom or molecule in VASP, in several spin states (r²SCAN) (1 atoms): 18 s on 16 vCPUs (AMD EPYC).", "a leg of a r²SCAN trajectory in VASP, 13 runs (150 atoms): 646 to 5,165 s each on 32 vCPUs (AMD EPYC, Intel Xeon).", "single points in VASP (r²SCAN, r²SCAN+rVV10, PBEsol, RPBE), 2 runs (149 to 150 atoms): 238 to 394 s each on 32 vCPUs (AMD EPYC, Intel Xeon).", "single points of a free atom or molecule in VASP, in several spin states (r²SCAN, r²SCAN+rVV10, PBEsol, RPBE) (1 atoms): 28 s on 16 vCPUs (AMD EPYC).", "r²SCAN single point in VASP, with Bader's charges by critic2 (150 atoms): 300 s on 32 vCPUs (AMD EPYC).", "single points in VASP (r²SCAN, HSE06), 2 runs (149 to 150 atoms): 966 to 1,429 s each on 32 vCPUs (AMD EPYC).", "single points of a free atom or molecule in VASP, in several spin states (r²SCAN, HSE06) (1 atoms): 52 s on 16 vCPUs (AMD EPYC)."]}